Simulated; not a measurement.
{"formula": "Ca4Al5Ge6", "space_group": "Cmc2_1", "property": "Bader charges", "method": {"name": "r²SCAN, with Bader's analysis of the density", "program": "our DFT code", "known_error": "In our tests on over 100 crystals, our DFT code's and VASP's mean charges of an element differed by 0.01 e in the median, and by about 0.3 e at most, in perchlorates, where our DFT code's match a calculation with all the electrons."}, "notes": ["Sites are numbered by element in the order of the structure's list, and are given only where an element's atoms differ by 0.05 e or more.", "A Bader charge is not an oxidation state: in a salt it's usually smaller, and in an alloy it also counts how the atoms share the space.", "Our own script averages the atoms' charges, and gives any maximum of the density on a bond between two like atoms of a non-metal or metalloid to those atoms.", "Electrons between the atoms, as in an electride, count as an atom's unless the density has a maximum there."], "structure": {"cell": {"a": 4.378, "b": 19, "c": 15.547}, "sites": [["Ca", "4a", 0, 0.0059, 0], ["Ca", "4a", 0, 0.0277, 0.2717], ["Ca", "4a", 0, 0.1694, 0.8099], ["Ca", "4a", 0, 0.1761, 0.4456], ["Al", "4a", 0, 0.1446, 0.1305], ["Al", "4a", 0, 0.2978, 0.1286], ["Al", "4a", 0, 0.3485, 0.7682], ["Al", "4a", 0, 0.3557, 0.4868], ["Al", "4a", 0, 0.4329, 0.1854], ["Ge", "4a", 0, 0.1197, 0.6235], ["Ge", "4a", 0, 0.217, 0.9955], ["Ge", "4a", 0, 0.2227, 0.2627], ["Ge", "4a", 0, 0.4293, 0.8997], ["Ge", "4a", 0, 0.4322, 0.631], ["Ge", "4a", 0, 0.441, 0.356]], "relaxed_in": "r²SCAN", "starting_structure": "a calculated one from the Alexandria database"}, "values": {"mean_charges_e": {"Ca": 1.37, "Al": 1.45, "Ge": -2.12}, "charges_of_unlike_sites_e": {"Ca1": 1.39, "Ca2": 1.32, "Ca3": 1.39, "Ca4": 1.38, "Al1": 1.54, "Al2": 1.46, "Al3": 1.51, "Al4": 1.49, "Al5": 1.24, "Ge1": -2.11, "Ge2": -2.38, "Ge3": -2.45, "Ge4": -1.65, "Ge5": -2.31, "Ge6": -1.81}, "mean_basin_volumes_Å3": {"Ca": 14.2, "Al": 11.3, "Ge": 35.0}}, "ground_state": {"method": "r²SCAN", "program": "our DFT code", "energy_above_hull_meV_per_atom": 71, "magnetic_order": "none"}, "run_times": {"this_property": ["Our DFT code, r²SCAN single point with Bader charges (30 atoms, 160 k-points): 68 s on 16 vCPUs (Intel Xeon)."]}}